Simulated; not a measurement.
{"step": "MoH2Cp2* → MoHCp2* + H*", "covered_by": "(Cp)*, 3 in the cell, or 1.7 a nm²", "abbreviations": {"Cp": "cyclopentadienyl, C5H5"}, "face": "Mo(110)", "about": "Part of a network of reactions for the thermal atomic layer deposition of Mo on itself. The slab was cut from the crystal at rev-vdW-DF2's lattice (a = 3.149 Å), and is 6.7 Å thick, with its lowest 50% of atoms held. In rev-vdW-DF2's tests of this slab with Cl, CO and an adatom, a finer k-mesh than the energies' moved an energy of adsorption by up to 0.03 eV (1.5%), a wider cell (where the site was the same) by 0.02 eV (0.8%), and more held layers by 0.02 eV (0.9%), where the percentages are of those energies' mean size. ", "method": "Plane-wave PAW DFT in our DFT code. rev-vdW-DF2 made the structures and vibrations, from starts that learned potentials proposed, and r²SCAN+rVV10, optB88-vdW and RPBE are single points on those structures. optB88-vdW is close kin to rev-vdW-DF2, so their agreement shows little. RPBE has no dispersion, so it binds large fragments too weakly, to the slab and to each other. A star marks what is adsorbed. Energies are electronic, with no zero-point energy unless they say so. PET-MAD ran with D3 dispersion. The slab is Mo100, with its lowest 50 atoms held, in a cell of 1.75 nm² by 25 Å, with a dipole correction. Its k-mesh is 2×2 shifted for structures and 3×3 for energies, which are extrapolated from a Gaussian smearing of 0.2 eV. Each energy had a search for lower electronic states. rev-vdW-DF2's also tested for a magnet, and the other methods have spin only where it found one. In a bond or a structure the slab's atoms are marked (s) and the layer's (l), and z is from the slab's highest atom under the layer alone. Atoms count as bonded within 1.22 times the sum of their covalent radii plus 0.1 Å, and hollows of different stacking aren't told apart. Wavenumbers are with the slab held still, so by the reduced mass the stretch of a bond to one of its atoms is too low, by up to about half where that atom is much the lighter. The layer is held still too, so the stretch of a heavy atom's bond to one of its light atoms can be several times too low. The layer's copies are spectators, and whatever the equation names is added to them. Every structure has that same count, which stay whole on the slab but are arranged anew, and its energy is taken against the layer alone, as its own search arranged it, which needn't be the lowest way. What is added can squeeze the spectators into the rest of a small cell, which can cost more than on a wide face at this coverage. Only a metal atom that is added, bare or in a complex, may bond to spectators, and not if one of its ligands is their like. Any other bond to one counts as another species, and so as another step. Whether such a layer would form, or last at a process's temperature, isn't tested here. Each reactant and product is at its lowest found, in a cell of its own with the whole layer. But MoH2Cp2* was sought by landing the free molecule, so a lower form may lie behind a barrier. A path may pass through such a form, and the values still count from the given one.", "the_layer_alone_in_rev-vdW-DF2": {"copies_by_their_bonds": {"C to 1 Mo; C to 2 Mo (×4)": 3}}, "search": "The learned potential PET-MAD began 18 scans and 40 guesses with the bonds half made, tried tops in 64 further arrangements of the spectators, and refined the lowest. A further search put DFT's top on the clean face among the spectators. DFT tried only the lowest few paths, and a lower one may exist. Moves between sites, of the spectators too, are taken to be faster than the step.", "known_errors": ["Against 15 barriers of small molecules on Ru, Rh, Ir and NiAl, derived from measurements (three are those of functionals that match molecular beams, one of them RPBE), the mean absolute error was 0.41 eV (46% of the mean size) in rev-vdW-DF2, 0.50 (55%) in r²SCAN+rVV10, 0.35 (39%) in optB88-vdW and 0.16 (18%) in RPBE. On average rev-vdW-DF2 put the 7 from the gas 0.56 eV (77%) too low, the 5 splittings on the surface 0.29 eV (31%) too low and the 3 recombinations 0.28 eV (22%) too high. In rev-vdW-DF2, 29 differences between them of over 0.2 eV (0.87 on average) were 58% off, and 86% had the right sign. So rev-vdW-DF2 missed our pass mark (0.2 eV and 25%, with differences under 50% off and 85% right in sign). RPBE met it. Trends between faces are barely tested. No measured case had a halogen, a precursor or a large ligand, or was on Mo or a silicide.", "In all 26 whole reactions that were checked against tabulated enthalpies (of metal halides, carbonyls and RuO₄), all four methods put the way from the gaseous precursor to the film too far uphill, by a mean 1.6 to 1.9 eV a molecule (47% to 57% of the mean size). Their spread doesn't show this error, and how it's shared among the steps is unknown.", "That check is of clean faces. Among spectators only two values were checked, water's binding among O on Ru and CO's barrier to burning among O on Rh (with 0.44 of a layer, against the measured 0.5), and the mean absolute error was 0.18 eV (20% of the mean size) in rev-vdW-DF2, 0.33 (37%) in r²SCAN+rVV10, 0.18 (21%) in optB88-vdW and 0.27 (30%) in RPBE. These are too few for a pass.", "A lower arrangement may exist. A fragment that is no step's reactant has seldom had such a start.", "Of 161 random states and tops on covered faces, a search twice as long from another seed found one lower by over 0.1 eV for 29 (18%), by 1.12 eV at most, and only a higher one for 25. It found one for 1 of the 2 that had none.", "In 14 random cases with no spin in the narrower cells, VASP's r²SCAN+rVV10 gave the saddles' heights over their two ends within 0.008 eV of this program's on average (1.0% of their mean size), and 0.04 eV at worst."], "outcome": "The top is a saddle that was converged on DFT's forces, with a negative curvature along its mode. DFT relaxations from its two sides gave the structures before and after it. Those could stop at 0.05 eV/Å, so either may be a shelf and no true minimum.", "top_above_the_reactants_eV": {"covered": {"rev-vdW-DF2": 0.18, "r²SCAN+rVV10": 0.22, "optB88-vdW": 0.21, "RPBE": 0.29, "range": "0.11 eV, 49% of their mean size (0.04 eV without RPBE)"}, "clean": {"rev-vdW-DF2": 0.12, "r²SCAN+rVV10": 0.15, "optB88-vdW": 0.13, "RPBE": 0.16}}, "top_above_the_free_molecule_eV": {"covered": {"rev-vdW-DF2": -3.97, "r²SCAN+rVV10": -4.39, "optB88-vdW": -3.79, "RPBE": -1.02, "range": "3.37 eV, 102% of their mean size (0.60 eV without RPBE)", "signs": "agree"}, "clean": {"rev-vdW-DF2": -4.5, "r²SCAN+rVV10": -4.88, "optB88-vdW": -4.28, "RPBE": -2.19}}, "rise_of_the_top_from_the_clean_face_eV": {"rev-vdW-DF2": 0.53, "r²SCAN+rVV10": 0.49, "optB88-vdW": 0.5, "RPBE": 1.16, "range": "0.67 eV, 100% of their mean size (0.04 eV without RPBE)", "signs": "agree"}, "entrance": "PET-MAD pressed the molecule through the layer onto the slab and lifted it off in several ways, and DFT relaxed only the highest point of the lowest one or two, with the height of its centre held and springs that keep its bonds from stretching far, which can raise it. A point whose layer then moved by over 0.8 Å is passed over, so the easiest way in may be lower. It lay 4.7 Å from the slab, and at -0.33 eV against the free molecule in rev-vdW-DF2. So no clear barrier over the gas was seen, but the potential may hide one further in.", "rates": {"about": "By transition-state theory, at kT/h over the highest in free energy of the top and the two sides, with no tunnelling, diffusion or count of equivalent paths. Where two fragments meet, a constant is per site, and is to be multiplied by both coverages. The adsorbate's atoms vibrate harmonically on a rigid slab, with imaginary modes and those under 50 cm⁻¹ raised to that, which understates the entropy of what is loosely bound. They leave out the layer's own vibrations and the entropy of its arrangements. The products apart have no energy here, so no rise to them is counted.", "°C": [200, 300, 400], "forward": {"rev-vdW-DF2_zero_point_change_to_the_top_eV": -0.04, "rev-vdW-DF2_prefactor_over_the_top_at_300_°C_per_s": "8.6e+12", "log10_rate_constant_per_s": {"rev-vdW-DF2": [11.4, 11.7, 11.9], "r²SCAN+rVV10": [11.0, 11.4, 11.7], "optB88-vdW": [11.1, 11.4, 11.7], "RPBE": [10.3, 10.8, 11.1], "range": [1.1, 0.9, 0.8], "range_without_RPBE": [0.4, 0.3, 0.2]}}, "from_the_gas": {"about": "Of an ideal gas that is trapped at every collision, and then either leaves or takes this step, on 15 sites a nm². It assumes a free way to where the path begins, which may be a ready hole in the layer, so the real chance may be orders of magnitude lower.", "collisions_per_site_and_s_at_10_Pa": [5300.0, 4900.0, 4500.0], "log10_chance_per_collision_if_the_way_in_is_free": {"rev-vdW-DF2": [0.0, 0.0, 0.0], "r²SCAN+rVV10": [0.0, 0.0, 0.0], "optB88-vdW": [0.0, 0.0, 0.0], "RPBE": [0.0, 0.0, 0.0], "range": [0.0, 0.0, 0.0], "range_without_RPBE": [0.0, 0.0, 0.0]}}}, "in_rev-vdW-DF2": {"apart": {"MoH2Cp2*": "Mo to 4 Mo; C to 1 Mo (×2); C to 3 Mo (×2); C to 2 Mo; H to 1 Mo (×2)", "H*": "H to 3 Mo"}, "along_the_path": {"before": {"eV_against_the_top_on_the_structures_mesh": -0.21, "parting_Mo1–H22_Å": 1.83, "bonded": "Mo to 4 Mo; C to 2 Mo (×3); C to 1 Mo (×2); H to 1 Mo (×2)"}, "top": {"eV_against_the_top_on_the_structures_mesh": 0.0, "parting_Mo1–H22_Å": 2.41, "bonded": "Mo to 4 Mo; C to 1 Mo (×3); C to 2 Mo (×2); H to 2 Mo; H to 1 Mo"}, "after": {"eV_against_the_top_on_the_structures_mesh": -0.27, "parting_Mo1–H22_Å": 3.64, "bonded": "Mo to 4 Mo; C to 2 Mo (×3); C to 1 Mo (×3); H to 3 Mo; H to 1 Mo"}}, "at_the_top": {"bonds_to_the_slab_Å": {"Mo1–Mo(s)": [2.65, 2.7, 2.82, 3.22], "C2–Mo(s)": [2.37], "C4–Mo(s)": [2.18], "C6–Mo(s)": [2.3, 2.54], "C8–Mo(s)": [2.35, 2.59], "C10–Mo(s)": [2.29], "H22–Mo(s)": [1.85, 2.11], "H23–Mo(s)": [1.93]}, "own_bonds_Å": {"Mo1–C4": 2.39, "C2–C4": 1.48, "Mo1–H5": 2.06, "C4–C6": 1.49, "C6–C8": 1.5, "C2–C10": 1.46, "C8–C10": 1.49, "Mo1–C12": 2.36, "Mo1–C14": 2.33, "C12–C14": 1.42, "Mo1–C16": 2.31, "C14–C16": 1.44, "Mo1–C18": 2.32, "C16–C18": 1.43, "Mo1–C20": 2.34, "C12–C20": 1.43, "C18–C20": 1.43, "Mo1–H23": 1.84}, "bader_charge_e": -1.7, "bader_charges_e": {"Mo1": 0.76, "C2": -0.21, "C4": -0.33, "C6": -0.26, "C8": -0.28, "C10": -0.22, "C12": -0.12, "C14": -0.14, "C16": -0.14, "C18": -0.12, "C20": -0.19}, "work_function_eV": {"the_layer_alone": 3.71, "with_it": 3.43}, "wavenumbers_cm-1": "471i 61 83 99 115 124 131 151 205 238 253 291 305 323 346 405 514 525 530 563 570 621 692 697 711 747 751 760 796 801 807 810 826 846 866 911 924 932 956 967 984 991 1025 1033 1043 1092 1112 1157 1194 1201 1220 1259 1285 1294 1337 1339 1389 1392 1461 2603 2880 3012 3024 3037 3048 3126 3132 3146 3178", "to_the_nearest_spectators_Å": ["H7–H(l) 1.90", "H3–H(l) 1.98", "H19–H(l) 2.20"], "structure_Å": "Mo1 0.00 0.00 2.03; C2 3.46 -0.70 1.98; H3 3.72 0.26 2.42; C4 2.07 -1.20 2.13; H5 1.55 -0.87 3.08; C6 2.15 -2.67 1.92; H7 1.40 -3.27 2.44; C8 3.59 -3.09 1.92; H9 3.87 -3.92 2.58; C10 4.39 -1.83 1.99; H11 5.33 -1.79 2.54; C12 -0.70 1.78 3.41; H13 -0.32 2.79 3.29; C14 -0.13 0.78 4.23; H15 0.75 0.89 4.86; C16 -0.94 -0.41 4.11; H17 -0.78 -1.34 4.64; C18 -2.00 -0.12 3.20; H19 -2.80 -0.78 2.90; C20 -1.85 1.23 2.76; H21 -2.60 1.78 2.16; H22 1.87 1.39 1.40; H23 -0.46 -1.73 1.60; Mo(s) -1.18 -1.11 -0.07; Mo(s) -1.99 1.47 -0.04; Mo(s) 1.60 -1.11 0.00; Mo(s) 0.72 1.57 -0.04; Mo(s) 4.39 -1.05 -0.17; Mo(s) 2.58 -3.60 -0.14; Mo(s) 5.22 -3.64 -0.01; Mo(s) 3.35 1.47 -0.09; H(l) 1.59 -5.16 2.50; H(l) 5.63 0.69 2.70; H(l) -2.35 -2.93 2.69"}}, "doubts": ["Some of these results are doubtful; see the notes after them."], "notes_on_the_results": {"doubts": ["MoH2Cp2* has a ring that lies on the surface, and holds its Mo by only one carbon, so it's well on the way to splitting.", "MoH2Cp2* on the clean face has a ring that lies on the slab, and holds its Mo by only one carbon, so it's well on the way to splitting.", "In rev-vdW-DF2 2 of 5 starts of MoH2Cp2* on the clean face didn't stay as they were. The lowest of those became MoH2(cyclo[CCHCHCHCH])(Cp)* + H*, 0.69 eV below the given state, which may be short-lived.", "On PET-MAD 19 of 64 starts of MoH2Cp2* on the clean face broke up, so it may split as it lands. Its state is only the lowest that stayed whole."]}, "run_times": ["a search for a fragment's layers with the learned potential PET-MAD (190 atoms): 2,971 s on 16 vCPUs (AMD EPYC).", "anneals by molecular dynamics, and relaxations with a learned potential, and not DFT (130 atoms): 124 s on one shared H100.", "relaxations with a learned potential, and not DFT (130 atoms): 2 s on one shared H100.", "rev-vdW-DF2 relaxation of a slab in our DFT code, 4 runs (130 atoms): 155 to 189 s each on 16 vCPUs (AMD EPYC).", "rev-vdW-DF2 single point on a slab in our DFT code, with a search for lower electronic states, 3 runs (130 to 153 atoms): 88 to 926 s each on 16 vCPUs (AMD EPYC).", "a search for a fragment's poses with the learned potential PET-MAD (123 atoms): 732 s on 16 vCPUs (AMD EPYC).", "a search for a step's saddles with the learned potential PET-MAD, 3 runs (123 to 153 atoms): 486 to 1,472 s each on 16 vCPUs (AMD EPYC).", "a search for a fragment's poses among spectators with the learned potential PET-MAD (153 atoms): 1,624 s on 16 vCPUs (AMD EPYC).", "rev-vdW-DF2 search for a saddle and its ends in our DFT code, with the learned potential PET-MAD choosing the steps, 3 runs (153 atoms): 1,299 to 7,500 s each on 16 vCPUs (AMD EPYC, Intel Xeon).", "r²SCAN+rVV10 single point on a slab in our DFT code, with a search for lower electronic states, 2 runs (130 to 153 atoms): 260 to 345 s each on 16 vCPUs (AMD EPYC).", "optB88-vdW single point on a slab in our DFT code, with a search for lower electronic states, 2 runs (130 to 153 atoms): 120 to 126 s each on 16 vCPUs (AMD EPYC).", "RPBE single point on a slab in our DFT code, with a search for lower electronic states, 2 runs (130 to 153 atoms): 71 to 319 s each on 16 vCPUs (AMD EPYC, Intel Xeon).", "rev-vdW-DF2 force constants of an adsorbate by finite differences in our DFT code, 4 runs (153 atoms): 1,469 to 2,510 s each on 16 vCPUs (AMD EPYC, Intel Xeon)."]}